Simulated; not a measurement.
{"formula": "ScRuB2", "space_group": "Pnma", "property": "relaxed structure and formation energy", "method": {"name": "r²SCAN", "program": "dft", "known_error": "On alloys and other crystals with few anions or none in our tests, it missed measured formation enthalpies by 0.05 eV per atom and volumes by 1.5% on average. Its competing phases and elements may have used any of our builds. Put on one zero, their energies agreed within 0.13 meV per atom in nine of ten, but about one magnetic run in fifty ended in another state."}, "notes": ["A learned potential took the relaxation's first steps, and DFT finished it. No distortion of lower symmetry was looked for, except any that an order of spins or orbitals brings, so the crystal may be unstable against one.", "The hull is built from a list of measured and predicted phases of these elements, in the same method. Most of those were relaxed by a learned potential and then loosely by DFT, which in a few left the potential's cell as it was.", "In our tests the cohesive energies of 22 transition metals missed by 0.4 eV per atom on average, and a compound carries its elements' errors in proportion.", "The states at the Fermi level are averaged over about 0.1 eV.", "The formation energy is relative to hcp Sc (ferromagnetic in r²SCAN, unlike the real metal; the moments lower that metal by about 40 meV per Sc atom), hcp Ru and α-rhombohedral B.", "Our list of phases has no other structure of this formula, so none was compared."], "structure": {"cell": {"a": 5.646, "b": 5.172, "c": 6.132}, "sites": [["Sc", "4c", 0.0112, 0.25, 0.1705], ["Ru", "4c", 0.1805, 0.25, 0.679], ["B", "8d", 0.1415, 0.582, 0.4668]], "relaxed_in": "r²SCAN", "before_relaxation": {"source": "a calculated one, made by putting other elements into a structure from the Materials Project or the Crystallography Open Database and relaxing it with the learned potential PET-OMat", "space_group": "Pnma", "cell": {"a": 5.68, "b": 5.179, "c": 6.16}, "sites": [["Sc", "4c", 0.0128, 0.25, 0.1699], ["Ru", "4c", 0.1817, 0.25, 0.6802], ["B", "8d", 0.14, 0.5817, 0.4668]]}}, "values": {"formation_energy_eV_per_atom": -0.76, "energy_above_hull_meV_per_atom": 22, "cohesive_energy_eV_per_atom": 6.44, "band_gap_eV": 0.0, "states_at_fermi_level_per_eV_per_atom": 0.5, "unenhanced_sommerfeld_coefficient_mJ_per_K2_per_mol_of_atoms": 1.18, "density_g_per_cm3": 6.22, "volume_Å3_per_atom": 11.19, "magnetic_order": "none", "dimensions_of_bonding": 3, "is_polar": false, "nearest_neighbours_Å": {"B–B": 1.74, "Ru–B": 2.17, "Sc–B": 2.48}, "neighbours": {"Sc": "8 B at 2.48 to 2.83 Å, 7 Ru at 2.84 to 3.26 Å and 4 Sc (2 at 2.99 and 2 at 3.33 Å)", "Ru": "6 B (2 at 2.17, 2 at 2.20 and 2 at 2.21 Å), 7 Sc at 2.84 to 3.26 Å and 2 Ru at 2.95 Å", "B": "2 B at 1.74 and 1.85 Å (117° apart), 3 Ru (1 at 2.17, 1 at 2.20 and 1 at 2.21 Å) and 4 Sc at 2.48 to 2.83 Å"}, "lowest_mixture_of_other_formulas": [{"formula": "Sc2Ru5B4", "space_group": "Pbam", "share_of_atoms": 0.55, "formation_energy_eV_per_atom": -0.683, "structure_is_from": "the Materials Project"}, {"formula": "ScB2", "space_group": "P6/mmm", "share_of_atoms": 0.45, "formation_energy_eV_per_atom": -0.903, "structure_is_from": "the Materials Project"}], "energy_above_that_mixture_meV_per_atom": 22}, "notes_on_the_results": {"notes": ["The relaxed crystal is itself among the listed phases, one built by analogy with a form of ScOsB₂.", "No lower state came from starting with parallel or opposed spins."]}, "run_times": {"relaxation_and_ground_state": ["The learned potential PET-MAD, first guess at the structure, which DFT may not use (16 atoms): 9 s on 4 vCPUs (Intel Xeon).", "r²SCAN single point, 4 runs (16 atoms): from 10 s (240 k-points, light settings) to 12 s (54 k-points, spin-polarised) on 4 vCPUs (AMD EPYC), summing to 44 s.", "r²SCAN single point, 9 runs: from 8 s (16 atoms, 200 k-points, spin-polarised, light settings) to 24 s (32 atoms, 120 k-points, spin-polarised, light settings) on 16 vCPUs (AMD EPYC), summing to 1.9 min.", "r²SCAN relaxation (16 atoms, 216 k-points, 6 steps): 13 s on 16 vCPUs (AMD EPYC).", "r²SCAN single point with band energies (16 atoms, 240 k-points, bands at 225 k-points): 12 s on 16 vCPUs (AMD EPYC).", "Together these used 41 vCPU-minutes."]}}